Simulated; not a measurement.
{"formula": "K2CoBr6", "space_group": "R-3m", "property": "optical response and colour of a metal", "method": {"name": "r²SCAN+U+rVV10 (U = 2.3 eV on Co)", "program": "dft", "known_error": "In our tests on 21 metals, its reflectance near 633 nm missed the measured one by 4 percentage points in the median, but by 19 to 28 in copper, TiN and AuAl₂, and in an earlier test by 38 in VN."}, "notes": ["The spectrum is that of independent particles, without local fields or spin–orbit coupling. The free electrons' damping isn't calculated, but taken as 0.1 eV. The transitions between bands are smeared by 0.1 eV, and their lifetimes, which would smooth peaks and dips, are left out.", "A reflectance is a flat surface's at normal incidence, and the colour is that of its mirror reflection in daylight. They and ε are means over polarisations. The film is free-standing and has that mean ε, and the sunlight is AM1.5G. The sphere is far smaller than the wavelength, and a value for a range is a mean over photon energy. The dip is the lowest clear local minimum from 390 to 750 nm, and its place is only rough.", "These are the figures of the magnetic order that is given, and can change much with that order. The plasma energy and colour can be far off if the moments are false.", "The lowest plasmon is taken as the first energy at which ε₁ rises through zero with an ε₂ under 2, or under 5 if that zero is sharp. The strongest peak of energy loss can lie far higher.", "The remaining notes are on the crystal's structure and ground state.", "r²SCAN+U+rVV10 can choose the wrong magnetic order, or give one to a crystal that really has none.", "With a U, an order of the d orbitals can distort a crystal far more than it really does."], "caution": "The crystal's structure or ground state is in some doubt; see the notes after the results.", "structure": {"cell": {"a": 7.132, "c": 17.355}, "sites": [["K", "6c", 0, 0, 0.2495], ["Co", "3a", 0, 0, 0], ["Br", "18h", 0.1632, 0.8368, 0.0809]], "relaxed_in": "r²SCAN+U+rVV10 (U = 2.3 eV on Co)", "starting_structure": "a calculated one from the Alexandria database"}, "values": {"unscreened_plasma_energy_of_free_electrons_eV": 1.64, "lowest_plasmon_eV": 1.57, "interband_onset_eV": null, "width_of_clear_window_above_plasmon_eV": 0.0, "reflectance_percent": {"450 nm": 15, "550 nm": 7, "633 nm": 4, "650 nm": 3}, "permittivity_at_633_nm": {"ε1": 2.1, "ε2": 0.59}, "dip_in_reflectance": {"wavelength_nm": 680, "reflectance_percent": 2}, "interband_ε2": {"0.5 eV": 12, "0.75 eV": 16, "1 eV": 9.6, "1.25 eV": 2.8, "1.5 eV": 1.1, "2 eV": 0.64, "3 eV": 4.2, "5 eV": 1.4}, "colour_CIELAB": {"L*": 34, "a*": -1, "b*": -22, "C*": 22}, "sunlight_absorbed_by_an_opaque_piece_percent": 73, "daylight_through_a_10_nm_film_percent": 90, "absorption_of_a_small_sphere_in_water_um2_per_um3": {"400 to 700 nm": 9.4, "700 to 1350 nm": 23}, "mean_interband_ε2_from_800_to_2500_nm": 8.8}, "ground_state": {"method": "r²SCAN+U+rVV10", "program": "dft", "energy_above_hull_meV_per_atom": 108, "magnetic_order": "ferromagnetic", "kind_of_order_is_decided_in_this_method": false}, "notes_on_the_results": {"notes": ["The mean ε₁ first rises through zero at 0.39 eV, but with an ε₂ of 9.4 that is too damped to count as a plasmon. The lowest zero that is sharp, or has little loss, is the plasmon at 1.57 eV. By axis, the lowest plasmons are: 1.58 eV (a zero at 0.39 eV is too damped) across c and 1.55 eV (a zero at 0.39 eV is too damped) along c.", "Up to 8 eV, the mean ε₂ of the transitions between bands has local peaks of 17 at 0.7 eV, 4.2 at 3.0 eV and 1.4 at 5.0 eV. It is already over 1 at 0.3 eV, the lowest energy that is looked at, so no onset is given. But it falls under 1 higher up. Counting only energies below 5 eV, it stays there longest from 3.80 eV, and that stretch ends at 4.81 eV. It is over 1 at the plasmon, so no clear window, in which it would stay under 1, opens there.", "Between 0.5 and 5 eV, a small sphere of it in water absorbs with its most prominent peak at 1.32 eV, where its cross-section for each volume is 63 μm² per μm³ and ε is −2.8 + 1.9i for the polarisation that absorbs most. The sphere's plasmon needs ε₁ near −3.5 and a small ε₂.", "The remaining notes are on the crystal's structure and ground state.", "The crystal's structure is within 0.1 Å of space group Fm-3m.", "The crystal's relaxation began in space group Fm-3m with 9 atoms in the primitive cell, and didn't keep that symmetry.", "The magnetic order is undecided, since the orders that were compared may have ended in different structures or states.", "The crystal comes out as a metal with its U, which suits insulators: a U favours moments, and an order of charges or orbitals that would open a gap can be missed."]}, "run_times": {"this_property": ["r²SCAN+U+rVV10 single point with independent-particle optics (9 atoms, 484 k-points, 242-point k-mesh for the optics, 115 bands, k·p interpolation between the k-points, spin-polarised): 51 s on 16 vCPUs (Intel Xeon)."]}}